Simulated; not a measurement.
{"formula": "Co(CO3)(O2)", "space_group": "P1", "property": "effective masses", "method": {"name": "r²SCAN+U+rVV10 without spin–orbit coupling or phonons, as the bare bands' conductivity masses, averaged over each edge's carriers at 300 K", "program": "The DFT code and BoltzTraP2 26.3.1"}, "notes": ["A carrier's mass is the harmonic mean over directions.", "The distance to the next band is the least at one k-point, among the states within 0.1 eV of the edge.", "A density-of-states mass is that of one band with both spins which would hold as many carriers.", "The moments are held in their order, which a real crystal may have lost at 300 K. Another order, even of nearly the same energy, can halve or double a heavy mass.", "These masses can depend strongly on the U, and with the same U two codes differed by a quarter in one of our tests. Real carriers in such a crystal may hop as small polarons, which are left out.", "Coordinates of k are in the reciprocal axes of the conventional cell.", "The remaining notes are on the crystal's structure and ground state.", "In our tests on oxides, the gap in r²SCAN with a U missed measured ones by 0.5 eV on average, and was about as often too wide as too narrow.", "r²SCAN+U+rVV10 can choose the wrong magnetic order, or give one to a crystal that really has none."], "caution": "Some of these results are doubtful; see the notes after them.", "values": {"electron_mass_mₑ": 11, "electron_masses_by_direction_mₑ": {"at 2° from b": 8.4, "at 24° from a": 10, "at 9° from [10−1]": 19}, "electron_mass_within_layers_mₑ": 9.7, "electron_density_of_states_mass_mₑ": 9.8, "effective_density_of_conduction_states_at_300_K_per_cm3": 7.7e+20, "conduction_bottom_at": "zone-boundary point k = (0.5, 0, 0.5)", "distance_to_the_next_conduction_band_of_its_spin_eV": 0.03, "distance_to_the_conduction_bottom_of_the_other_spin_eV": 1.67, "hole_mass_mₑ": 3.7, "hole_masses_by_direction_mₑ": {"along b": 1.7, "at 2° from a": 5.0, "at 2° from the normal to the ab plane": 45}, "hole_mass_within_layers_mₑ": 2.6, "hole_density_of_states_mass_mₑ": 7.0, "effective_density_of_valence_states_at_300_K_per_cm3": 4.7e+20, "valence_top_at": "near k = (0.23, 0.5, −0.03)", "distance_to_the_next_valence_band_of_its_spin_eV": 0.4, "distance_to_the_valence_top_of_the_other_spin_eV": 0.26}, "structure": {"cell": {"a": 3.18, "b": 4.552, "c": 5.794, "alpha": 80.11, "beta": 82.1, "gamma": 86.92}, "sites": [["Co", "1a", 0, 0, 0], ["C", "1a", 0.5865, 0.4383, 0.0792], ["O", "1a", 0.0401, 0.7292, 0.5486], ["O", "1a", 0.1645, 0.9323, 0.6289], ["O", "1a", 0.5012, 0.7214, 0.0769], ["O", "1a", 0.4964, 0.3103, 0.9079], ["O", "1a", 0.792, 0.2889, 0.2329]], "relaxed_in": "r²SCAN+U+rVV10 (U = 2.3 eV on Co)", "starting_structure": "a calculated one from the Alexandria database"}, "ground_state": {"method": "r²SCAN+U+rVV10", "program": "dft", "energy_above_hull_meV_per_atom": 124, "magnetic_order": "ferrimagnetic", "kind_of_order_is_decided_in_this_method": false}, "notes_on_the_results": {"notes": ["HSE06 puts the conduction bottom at zone-boundary point k = (0, 0.5, 0.5), so the electrons' masses may differ from these.", "HSE06 puts the valence top at zone-boundary point k = (0, 0, 0.5), so the holes' masses may differ from these.", "The gap of these bands, 1.73 eV, is well under HSE06's, 3.09, but HSE06 can overstate the gaps of such compounds, so either may be the nearer.", "The remaining notes are on the crystal's structure and ground state.", "The crystal holds O₂ or O₃ units that are hardly reduced. They gain from oxygen's fitted energy without having reacted, so it looks more stable than it is.", "The magnetic order is undecided, since the lowest states are too close to rank with confidence."], "on_the_method": {"known_error": "We have no test on magnets or on bands as narrow as its electrons' and holes', whose masses depend strongly on the functional and the U, and whose real carriers often hop as small polarons."}}, "run_times": {"this_property": ["r²SCAN+U+rVV10 single point with band energies, 6 runs (7 atoms, 468 k-points, spin-polarised): from 15 s (bands at 46 k-points) to 78 s (bands at 320 k-points) on 16 vCPUs (Intel Xeon), summing to 5.2 min.", "BoltzTraP2, band interpolation and Boltzmann transport (7 atoms, 6 bands, 646 irreducible k-points): 33 s on 4 vCPUs (AMD EPYC).", "Together these used 86 vCPU-minutes."]}}